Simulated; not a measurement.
{"formula": "Mg2Ge", "space_group": "Fm-3m", "property": "point defect", "of": {"defect": "B on Ge's site"}, "method": {"name": "HSE06 supercell at one k-point, with the atoms held where r²SCAN left them after a search in PBEsol, and corrected for its size", "program": "VASP 6.6.1, with our DFT code for the band gap and the permittivities, and pydefect 0.10.1 for the correction", "known_error": "Only two deep acceptors' levels were checked, which were 0.06 and 0.13 eV deeper than measured."}, "notes": ["Charges from +1 to −1 were calculated, in a supercell of 48 atoms whose images lie 11.0 Å apart. There, at one mean-value k-point, away from Γ, VASP relaxed six defect structures with PBEsol, and then, with r²SCAN, the best at each charge that the defect held. A relaxation stops, often at its first step in the second functional, once it is predicted to gain under 4 meV more in the first or 8 meV in the second, and that gain is counted. One that runs out of steps may have up to 50 meV left. The size correction (after Kumagai and Oba) uses a static permittivity of 19.6.", "Only the nearest neighbours are listed, so longer bonds may be left out.", "A shallow level's depth isn't the hybrid's own, since the model takes its mass and permittivity from the study in r²SCAN."], "caution": "Some of these results are doubtful; see the notes after them.", "structure": {"cell": {"a": 6.367}, "sites": [["Mg", "8c", 0.25, 0.25, 0.25], ["Ge", "4a", 0, 0, 0]], "relaxed_in": "r²SCAN", "starting_structure": "a measured one from the Crystallography Open Database"}, "values": {"host_band_gap_eV": 0.51, "stable_charges": [0, -1], "transition_levels": [{"charges": "0/-1", "above_valence_band_eV": 0.02, "below_conduction_band_eV": 0.49, "kind": "shallow acceptor"}]}, "ground_state": {"method": "r²SCAN", "program": "our DFT code", "energy_above_hull_meV_per_atom": 0, "magnetic_order": "none"}, "notes_on_the_results": {"notes": ["VASP then ran HSE06 on two of the defect's structures and on the perfect cell, with the atoms held. Those are the states that were stable in r²SCAN or might become so, and the hybrid hasn't tested any other charge. The valence-band top is the perfect cell's highest level, moved by r²SCAN's step from its k-point to the true top, and the gap of 0.5 eV is HSE06's by our DFT code.", "As the Fermi level rises through the gap, the defect's charge goes from 0 to −1. (0/−1) is shallow: no deeper state of its hole was found, and a hydrogen-like model with a calculated band mass of 0.61 free-electron masses binds it by roughly 0.022 eV. No positive state was found to be stable in the gap.", "Counting from the valence-band top, the study from r²SCAN's energies, in the same gap, has (0/−1) shallow, about 0.022 eV from the valence-band top by a hydrogen-like model.", "At a charge of −1, it has 8 Mg at 2.57 Å, where Ge had 8 Mg at 2.76 Å.", "In HSE06 some of the charge is in a band at a charge of 0, so that state is left out.", "These further numbers aren't settled. A state at a charge of 0 isn't counted, since some of the charge is in a band. If it is counted, then by HSE06's own states, at 0 and −1, (0/−1) lies 0.16 eV inside the valence band. The energy of so spread a hole depends on the cell. At its one k-point, the perfect crystal's highest filled level lies 0.47 eV below the valence-band top, and the hole gains up to 0.13 eV by exchange with itself.", "The remaining notes are on the crystal's structure and ground state.", "In r²SCAN, a gap as narrow as this crystal's is often half the real one, or less."]}, "run_times": {"this_property": ["Our DFT code, r²SCAN single point (3 atoms, 5×5×5 k-mesh): 3 s on 4 vCPUs (Intel Xeon).", "Our DFT code, HSE06 single point with band energies (3 atoms, 6×6×6 k-mesh, bands at 1 k-point): 9 s on 16 vCPUs (Intel Xeon).", "Our DFT code, r²SCAN single point with band energies (3 atoms, 7×7×7 k-mesh, bands at 4 k-points): 4 s on 4 vCPUs (Intel Xeon).", "Our DFT code, r²SCAN DFPT Γ-point phonons, permittivity and Born charges with their ground state (3 atoms, 6×6×6 k-mesh, 9×9×9 k-mesh for the density and further k-points of its own for the field's response): 27 s on 4 vCPUs (Intel Xeon).", "pydefect, finite-size charge corrections, 6 runs: 2 s each on 4 vCPUs (AMD EPYC), summing to 12 s.", "Its runs, timed or not, include those on the perfect crystal, and the semilocal search for the defect's structures."]}}